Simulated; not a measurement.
{"formula": "Fe2AsP3", "space_group": "Pm", "property": "electronic permittivity and Born charges", "method": {"name": "HSE06 perturbation theory, with the ions held, on the structure from r²SCAN", "program": "dft", "known_error": "In our tests of HSE06 on 19 crystals without moments, the electronic permittivity was typically 2% from the measured one, and at worst 35% too low."}, "notes": ["The indices and the reflectance, at normal incidence, hold well below the gap and above the vibrations, and the polarisability is by Clausius and Mossotti's relation. A single permittivity is a mean over directions, and the single index and the reflectance follow from the mean electronic permittivity. The principal indices are listed lowest first, and the birefringence is their spread.", "Tensors have x along a and y in the plane of a and b, and a Born tensor is that of the atom at its site's listed position, with a row for each direction of the field. An element's sites are numbered in the structure's order.", "The structure's stability wasn't tested in HSE06.", "The remaining notes are on the crystal's structure and ground state.", "r²SCAN puts the magnetic metals Cr, Fe and Co too low in energy beside many of their compounds, so one that has been made can seem unstable, most of all where that element is among its competing phases."], "caution": "Some of these results are doubtful; see the notes after them.", "structure": {"cell": {"a": 5.01, "b": 2.759, "c": 5.72, "beta": 90.67}, "sites": [["Fe", "1a", 0, 0, 0], ["Fe", "1b", 0.4839, 0.5, 0.5139], ["As", "1a", 0.8254, 0, 0.3768], ["P", "1a", 0.1757, 0, 0.6466], ["P", "1b", 0.3236, 0.5, 0.1382], ["P", "1b", 0.6671, 0.5, 0.8777]], "relaxed_in": "r²SCAN", "starting_structure": "a calculated one from the Open Quantum Materials Database"}, "values": {"electronic_permittivity": 15.3, "refractive_index": 3.92, "principal_refractive_indices": [3.883, 3.908, 3.962], "birefringence": 0.079, "reflectance_below_the_gap": 0.352, "electronic_polarisability_Å3_per_formula_unit": 15.6, "electronic_permittivity_tensor": [[15.7, 0, -0.1], [0, 15.3, 0], [-0.1, 0, 15.1]], "born_charges_e": [{"site": "Fe1", "mean": -5.15, "tensor": [[-4.77, 0, -0.47], [0, -6.65, 0], [-0.8, 0, -4.04]]}, {"site": "Fe2", "mean": -5.18, "tensor": [[-5.09, 0, 0.3], [0, -6.62, 0], [0.51, 0, -3.82]]}, {"site": "As", "mean": 2.46, "tensor": [[2.28, 0, -0.02], [0, 3.38, 0], [0.12, 0, 1.73]]}, {"site": "P1", "mean": 2.73, "tensor": [[2.68, 0, -0.03], [0, 3.29, 0], [0.22, 0, 2.23]]}, {"site": "P2", "mean": 2.54, "tensor": [[2.52, 0, 0.14], [0, 3.29, 0], [-0.03, 0, 1.8]]}, {"site": "P3", "mean": 2.6, "tensor": [[2.38, 0, 0.09], [0, 3.32, 0], [-0.03, 0, 2.1]]}]}, "ground_state": {"method": "r²SCAN", "program": "dft", "energy_above_hull_meV_per_atom": 29, "magnetic_order": "none"}, "notes_on_the_results": {"notes": ["Those differ slightly, which adds to the error of any difference between the runs, and can by itself fail a check.", "The field's first k-mesh was too coarse, so HSE06's response is from a finer one.", "Where the gap without exact exchange is narrow or closed, as it is here, HSE06's electronic permittivity can be far off.", "The remaining notes are on the crystal's structure and ground state.", "At its size, the gap in r²SCAN is typically 20 to 40% too narrow, by our tests, and can be under half the real one."]}, "run_times": {"this_property": ["HSE06 single point (6 atoms, 96 k-points): 13 s on 16 vCPUs (AMD EPYC).", "HSE06 DFPT permittivity and Born charges with their ground state (6 atoms, 96 k-points): 7.9 min on 16 vCPUs (AMD EPYC).", "r²SCAN DFPT permittivity and Born charges with their ground state (6 atoms, 96 k-points): 95 s on 4 vCPUs (AMD EPYC).", "r²SCAN DFPT permittivity and Born charges with their ground state (6 atoms, 270 k-points, further k-points of its own for the field's response): 23 s on 16 vCPUs (AMD EPYC).", "HSE06 DFPT permittivity and Born charges with their ground state (6 atoms, 378 k-points, further k-points of its own for the field's response): 56 s on 32 vCPUs (AMD EPYC).", "Together these used 2.9 vCPU-hours."]}}